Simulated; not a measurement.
{"formula": "SiSe2", "space_group": "I-42d", "property": "lattice thermal conductivity", "of": {"temperature_K": 300}, "method": {"name": "the phonons' Boltzmann equation with three-phonon, four-phonon and isotope scattering, and wave-like tunnelling between branches, on forces from r²SCAN+rVV10", "program": "The DFT code, phono3py 4.13 and FourPhonon 1.3, with our own scripts for the force constants", "known_error": "In our test of r²SCAN near 300 K on 44 crystals that are bonded in three dimensions, it lay typically 13% above single crystals' measured values and 50% above polycrystals', and one in ten was off by a factor of 2."}, "notes": ["The conductivity is a mean over directions, for the perfect lattice as it is at 0 K, whether or not that survives to this temperature.", "The force constants were fitted to the forces in 156 randomly displaced supercells, with Born charges found by perturbation theory with r²SCAN.", "The strongest bonds set the cubic forces' share, which says little of a loosely held atom.", "The carriers' medians are weighted by the heat that each mode carries, and that of the free path needn't be the product of the other two. These medians follow whichever modes still carry the heat, so more scattering can raise them.", "Branches are counted from the lowest at each wavevector.", "The phonons' mesh has 2,366 wavevectors, and a listed mode's share of the heat is that of all its equivalent wavevectors together. The modes nearest Γ also stand for the longer waves that the mesh misses, so their shares, and those of the lowest frequencies, depend on the mesh.", "Tunnelling between branches is in the conductivity, and is left out of the shares of the heat and of the medians.", "The grains' walls are taken to scatter every phonon. The values by axis within one grain include tunnelling.", "Wavevectors q are in the reciprocal axes of the conventional cell.", "The remaining notes are on the crystal's structure and ground state.", "The gap in r²SCAN+rVV10 is typically 20 to 30% too narrow, by our tests."], "values": {"conductivity_W_per_m_K": 6.8, "conductivity_by_axis_W_per_m_K": {"a": 6.3, "b": 6.3, "c": 7.7}, "isotopically_pure_conductivity_W_per_m_K": 7.1, "conductivity_in_100_nm_grains_W_per_m_K": 4.5, "conductivity_by_axis_within_one_100_nm_grain_W_per_m_K": {"a": 4.4, "b": 4.4, "c": 4.9}, "frequency_below_which_heat_is_carried_in_100_nm_grains_cm-1": {"50%": 62, "90%": 158}, "percent_of_heat_by_the_lowest_three_branches_in_100_nm_grains": 61, "lattice_thermal_diffusivity_mm2_per_s": 4.7, "isochoric_heat_capacity_MJ_per_m3_K": 1.44, "heat_carriers": {"median_free_path_nm": 36, "median_speed_km_per_s": 1.8, "median_lifetime_ps": 19, "percent_of_heat_capacity_that_carries_half_the_heat": 3.6}, "frequency_below_which_heat_is_carried_cm-1": {"50%": 51, "90%": 129}, "percent_of_heat_by_frequency_cm-1": {"0 to 25": 19, "25 to 50": 31, "50 to 75": 21, "75 to 100": 12, "100 to 125": 6, "125 to 150": 4, "150 to 175": 2, "175 to 200": 0, "200 to 225": 1, "over 225": 5}, "percent_of_heat_by_branch": {"1": 29, "2": 21, "3": 21, "4": 3, "5": 4, "6": 5, "7 to 18": 16}, "modes_that_carry_the_most_heat": [{"branch": 3, "at": "q = (0, 0, 1/7)", "equivalent_wavevectors": 2, "frequency_cm-1": 18, "speed_km_per_s": 3.4, "lifetime_ps": 290, "percent_of_heat": 2.4}, {"branch": 3, "at": "q = (1/13, 0, 0)", "equivalent_wavevectors": 4, "frequency_cm-1": 16, "speed_km_per_s": 3.6, "lifetime_ps": 110, "percent_of_heat": 1.7}, {"branch": 3, "at": "q = (1/13, 0, 1/7)", "equivalent_wavevectors": 8, "frequency_cm-1": 28, "speed_km_per_s": 4.0, "lifetime_ps": 39, "percent_of_heat": 1.4}, {"branch": 1, "at": "q = (2/13, 1/13, 1/7)", "equivalent_wavevectors": 16, "frequency_cm-1": 20, "speed_km_per_s": 2.5, "lifetime_ps": 63, "percent_of_heat": 1.3}, {"branch": 1, "at": "q = (1/13, 0, 1/7)", "equivalent_wavevectors": 8, "frequency_cm-1": 11, "speed_km_per_s": 1.7, "lifetime_ps": 200, "percent_of_heat": 1.3}, {"branch": 2, "at": "q = (1/13, 0, 0)", "equivalent_wavevectors": 4, "frequency_cm-1": 13, "speed_km_per_s": 2.8, "lifetime_ps": 120, "percent_of_heat": 1.1}, {"branch": 1, "at": "q = (1/13, 0, 2/7)", "equivalent_wavevectors": 8, "frequency_cm-1": 23, "speed_km_per_s": 2.9, "lifetime_ps": 69, "percent_of_heat": 1.0}, {"branch": 1, "at": "q = (1/13, 0, 0)", "equivalent_wavevectors": 4, "frequency_cm-1": 7, "speed_km_per_s": 1.7, "lifetime_ps": 280, "percent_of_heat": 1.0}], "heat_capacity_weighted_anharmonic_linewidth_percent_of_frequency": 0.66, "cubic_forces_at_classical_thermal_displacements_percent_of_harmonic": 15, "four_phonon_percent_of_heat_carrying_phonons_scattering": 10, "tunnelling_percent_of_conductivity": 1}, "structure": {"cell": {"a": 5.784, "c": 9.17}, "sites": [["Si", "4a", 0, 0, 0], ["Se", "8d", 0.2334, 0.25, 0.125]], "relaxed_in": "r²SCAN+rVV10", "starting_structure": "a calculated one from the Alexandria database"}, "ground_state": {"method": "r²SCAN+rVV10", "program": "dft", "energy_above_hull_meV_per_atom": 0, "magnetic_order": "none"}, "notes_on_the_results": {"notes": ["The conductivity would be 11% higher without four-phonon scattering, and 1% higher in the relaxation-time approximation.", "Our own correction for the longest sound waves, which phono3py's mesh samples poorly, gives 6% of the conductivity.", "By the fitted force constants, the lowest optical mode at Γ is 75 cm⁻¹, with 97% of its kinetic energy on Se; and the lowest mode of the waves that double the cell, at q = (1/2, 0, 1/2), is 43 cm⁻¹, with 86% of its kinetic energy on Se and 14% on Si. A mode can be low because its atoms are heavy, so these shares needn't show which atom is held most loosely.", "A separate calculation of its harmonic spectrum, by frozen waves, found no imaginary mode at its own wavevectors."]}, "run_times": {"this_property": ["Drawing of randomly displaced supercells: 1 s on 4 vCPUs (AMD EPYC).", "r²SCAN+rVV10 single point, 72 runs: from 5 s (30 atoms, 2×2×2 k-mesh) to 24 s (30 atoms, 12 k-points) on 16 vCPUs, summing to 14 min.", "r²SCAN+rVV10 single point, 88 runs: from 7 s (18 atoms, 12 k-points) to 36 s (24 atoms, 12 k-points) on 4 vCPUs, summing to 29 min.", "r²SCAN DFPT permittivity and Born charges with their ground state (6 atoms, 5×5×5 k-mesh, further k-points of its own for the field's response): 22 s on 4 vCPUs (Intel Xeon).", "phono3py and FourPhonon, phonon Boltzmann transport with three-phonon scattering and randomly sampled four-phonon processes, after a fit of force constants to given forces (6 atoms, 2,366 three-phonon q-points): 2.9 min on 16 vCPUs (AMD EPYC).", "Together these used 6.5 vCPU-hours."]}}